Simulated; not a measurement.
{"formula": "Nb2Pd3Se8", "space_group": "Pbam", "property": "large polarons", "method": {"name": "r²SCAN, by Fröhlich's model and Feynman's solution of it, from the band masses, the Born charges and the vibrations at Γ", "program": "dft", "known_error": "In our tests on six simple semiconductors and halides, the electrons' coupling lay within 20% of the value that follows from measurements in five (listed by Devreese, arXiv:cond-mat/0004497) and was half of it in CuCl (whose measured phonon we took from memory), and holes, edges of d or f bands and compounds of Pb, Bi or Po weren't tested."}, "notes": ["Spin–orbit coupling is left out. Where an edge is made of the levels of Se, other than s levels, it can change that carrier's mass severalfold, and the other values change with the mass.", "Masses are in electron masses, at the polar phonons' energy from each band edge, and α is the Fröhlich coupling. The model leaves out short-range forces, which can trap a carrier whatever its α.", "Here k is in the reciprocal vectors of the cell that is given."], "caution": "Some of these results are doubtful; see the notes after them.", "values": {"electron_frohlich_coupling": null, "electron_polaron_binding_meV": null, "electron_polaron_mass_m_e": null, "hole_frohlich_coupling": null, "hole_polaron_binding_meV": null, "hole_polaron_mass_m_e": null, "mean_longitudinal_polar_phonon_meV": 18}, "structure": {"cell": {"a": 11.029, "b": 15.384, "c": 3.592}, "sites": [["Pd", "2a", 0, 0, 0], ["Pd", "4g", 0.1398, 0.2776, 0], ["Nb", "4h", 0.2, 0.8776, 0.5], ["Se", "4g", 0.0316, 0.8427, 0], ["Se", "4g", 0.2227, 0.0011, 0], ["Se", "4h", 0.0672, 0.3756, 0.5], ["Se", "4h", 0.2341, 0.7131, 0.5]], "relaxed_in": "r²SCAN", "starting_structure": "a calculated one from the Materials Project"}, "ground_state": {"method": "r²SCAN", "program": "dft", "energy_above_hull_meV_per_atom": 0, "magnetic_order": "none"}, "notes_on_the_results": {"notes": ["ε∞ is 13.27 and ε₀ is 15.1, and 1/ε∞ − 1/ε₀, as a mean over directions, is 0.00841. The longitudinal polar modes that screen most lie between 8 and 35 meV. One mean stands for them only roughly.", "Electrons, at Γ: the conductivity mass is 0.59, and α uses ⟨√m⟩² = 0.66. Summed over the polar modes, α is 0.20, and with a mean phonon of 18 meV the length √(ħ/2mω) is 17.9 Å. The polaron is bound by 3.6 meV, and its mass is 0.61. With the band's anisotropy, the coupling is taken to add to the polaron's mass as α = 0.23 would in a round band. By direction and band, the masses run from about 0.31 to 1.4 or more, so one mass stands for them only roughly. None of these numbers for the electrons counts as a value, since in r²SCAN another valley at a point near k = (0, 0, 0.23), or a flat stretch of the band, lies within 0.05 eV of their edge, and the model leaves that out.", "Holes, at a point near k = (0, 0.44, 0): the conductivity mass is 0.97, and α uses ⟨√m⟩² = 0.97, over 2 bands. Summed over the polar modes, α is 0.24, and with a mean phonon of 18 meV the length √(ħ/2mω) is 14.8 Å. The polaron is bound by 4.3 meV, and its mass is 1.0. By direction and band, the masses run from about 0.38 to 1.8 or more, so one mass stands for them only roughly. None of these numbers for the holes counts as a value, since in r²SCAN another valley at a point near k = (0.5, 0, 0.04), or a flat stretch of the band, lies within 0.05 eV of their edge, and the model leaves that out.", "The lowest vibration at Γ, at 19 cm⁻¹, is too near zero to tell whether the crystal would distort.", "With so narrow a calculated gap, ε∞ and a light band's mass can be far off, and the polarons' values with them.", "The remaining notes are on the crystal's structure and ground state.", "At its size, the gap in r²SCAN is typically 20 to 40% too narrow, by our tests, and can be under half the real one."]}, "run_times": {"this_property": ["r²SCAN DFPT Γ-point phonons, permittivity and Born charges with their ground state (26 atoms, 72 k-points, further k-points of its own for the field's response): 11 min on 16 vCPUs (Intel Xeon).", "r²SCAN single point with band energies, 7 runs (26 atoms, 40 k-points): from 14 s (bands at 6 k-points) to 1.9 min (bands at 99 k-points) on 16 vCPUs (Intel Xeon), summing to 4.3 min.", "r²SCAN single point with band energies (26 atoms, 40 k-points, bands at 1 k-point): 20 s on 4 vCPUs (AMD EPYC).", "Together these used 4.1 vCPU-hours."]}}